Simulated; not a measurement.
{"formula": "RbY(SO4)2", "space_group": "P-3", "property": "orbital make-up of the electronic states", "method": {"name": "r²SCAN, with Löwdin's projections of the states", "program": "our DFT code", "known_error": "In our tests on 61 crystals, our DFT code and VASP agreed within 0.05 eV on a centre and 1 point on a share nine times in ten, but another choice of orbitals often changes a share by 10 to 60% of itself, and typically moves a centre by 0.1 eV, or by 0.3 for an early metal's d and 0.7 for a metal's p."}, "notes": ["Our DFT code projects the states on free atoms' orbitals, made orthogonal by Löwdin's method, and our own script averages over energy, so counts and shares are approximate.", "A shell's centre is the mean energy of the middle 80% of its filled states, over all its element's atoms, and its marks are the means around their 10% and 90% points. Its count includes its share of the bonds, so a formally empty shell has one too.", "What a shell has below the lowest energy that is counted, as in the 2s bands of N, O and F, is left out, so its count can be short.", "Energies are from the valence-band top, and states are counted down to −12 eV, or −17 for Rb 4p. A shell may have gaps between its marks, so its centre is a mean and needn't be a level. Weight in a distant band can pull a mark far out, and the centre too.", "The shares of the highest filled and the lowest empty state are means over any states that are degenerate with them. Those within 0.3 eV can differ, since a flatter band nearby can outweigh that state.", "The rest of the states lies in shells that aren't named, such as most elements' outer s, or in no orbital, as between the atoms. At the lowest empty state it is so large that the named shells are a poor description. Most metals' empty p shells aren't projected on, so their neighbours' counts and shares take in part of that weight.", "The d shell of Y is wide enough to take in part of the neighbours' states, so its weight in the filled states can be too high.", "These states are calculated without spin–orbit coupling, which would split Rb 4p.", "The remaining notes are on the crystal's structure and ground state.", "The gap in r²SCAN is typically 20 to 30% too narrow, by our tests."], "caution": "The crystal's structure or ground state is in some doubt; see the notes after the results.", "structure": {"cell": {"a": 5.239, "c": 8.319}, "sites": [["Rb", "1a", 0, 0, 0], ["Y", "1b", 0, 0, 0.5], ["S", "2d", "1/3", "2/3", 0.2708], ["O", "2d", "1/3", "2/3", 0.0969], ["O", "6g", 0.1035, 0.376, 0.3345]], "relaxed_in": "r²SCAN", "starting_structure": "a calculated one from the Alexandria database"}, "values": {"filled_shells": {"Rb 4p": {"electrons_per_atom": 6.0, "centre_eV": -7.88, "lower_mark_eV": -8.0, "upper_mark_eV": -7.8}, "Y 4d": {"electrons_per_atom": 1.1, "centre_eV": -4.03, "lower_mark_eV": -8.3, "upper_mark_eV": -0.5}, "S 3p": {"electrons_per_atom": 1.2, "centre_eV": -5.87, "lower_mark_eV": -6.6, "upper_mark_eV": -3.7}, "O 2p": {"electrons_per_atom": 4.9, "centre_eV": -2.53, "lower_mark_eV": -6.5, "upper_mark_eV": -0.2}}, "shares_within_0.3_eV_of_the_valence_band_top_percent": {"O 2p": 98, "Y 4d": 1, "the rest": 1}, "shares_within_0.3_eV_of_the_conduction_band_bottom_percent": {"Y 4d": 80, "O 2p": 6, "S 3p": 5, "the rest": 8}, "shares_of_the_highest_filled_state_percent": {"O 2p": 98, "the rest": 1}, "shares_of_the_lowest_empty_state_percent": {"Y 4d": 36, "O 2p": 3, "S 3p": 3, "the rest": 58}}, "ground_state": {"method": "r²SCAN", "program": "our DFT code", "energy_above_hull_meV_per_atom": 21, "magnetic_order": "none"}, "notes_on_the_results": {"notes": ["The highest energy at which Rb 4p holds most of the states is −7.74 eV, and the next band begins 1.05 eV above that.", "The remaining notes are on the crystal's structure and ground state.", "The crystal lies 21 meV per atom above another structure of this formula, one built by analogy with a form of RbEuS₂O₈, in space group C2/c."]}, "run_times": {"this_property": ["Our DFT code, r²SCAN single point with density of states (12 atoms, 108 k-points, 1,008-point k-mesh for the density of states): 11 s on 16 vCPUs (Intel Xeon)."]}}